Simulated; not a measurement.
{"formula": "TbMnO3", "space_group": "Pnma", "property": "the electronic and static permittivities, Born charges and optical vibrations at Γ", "method": {"name": "the dielectric response, starting from the crystal as relaxed in r²SCAN", "program": "our DFT code", "run_in": "PBEsol+U", "as_run": ["Perturbation theory here doesn't take r²SCAN with spin, so the crystal was relaxed again in PBEsol+U, with a U of 3.9 eV on Mn. Its cell is then 0.2% smaller, and its gap on the k-mesh is 1.35 eV."], "in_general": "Perturbation theory gives the electronic permittivity and Born charges, without dispersion corrections. Where it can't take the ground state's functional, the crystal is relaxed in another. Harmonic vibrations give the ions' part. Against measurements, r²SCAN's electronic permittivity was typically 5% off (HSE06's 2%), at worst 31% high or 66% low, and the top frequency 3%. Across 120 crystals, r²SCAN's static permittivity was typically 4% off below 20, and 21% above. Our DFT code gives the electrons' response and force constants. A repeat uses VASP. Our own scripts take slopes where VASP gives only forces or Berry phases, impose symmetry and sum rules, find the modes, and apply Gonze and Lee's formulas.", "caveats": ["In our tests on other crystals, without a U, PBEsol's electronic permittivity was typically 10% above measurement, and more at narrow gaps.", "Our PAW files hold the 4f electrons of Tb in the core, as those of a trivalent ion, so its 4f moments and levels are left out unless a method treats that shell by name."]}, "notes": ["Our DFT code calculated the response to a field and the vibrations at Γ by perturbation theory in PBEsol+U, for the relaxed crystal, in its magnetic order."], "structure": {"cell": {"a": 5.828, "b": 7.391, "c": 5.276}, "sites": [["Tb", "4c", 0.0832, 0.25, 0.4817], ["Mn", "4a", 0, 0, 0], ["O", "4c", 0.4648, 0.25, 0.6102], ["O", "8d", 0.1753, 0.5527, 0.7032]], "relaxed_in": "r²SCAN", "starting_structure": "a measured one from the Crystallography Open Database"}, "values": {"electronic_permittivity": 6.26, "static_permittivity": 18.1, "refractive_index": 2.501, "birefringence": 0.209, "lowest_optical_vibration_at_Γ_in_cm⁻¹": 85, "highest_vibration_at_Γ_without_the_longitudinal_shift_in_cm⁻¹": 627, "highest_vibration_at_Γ_with_the_longitudinal_shift_in_cm⁻¹": 697}, "notes_on_the_results": {"notes": ["Perturbation theory here doesn't take r²SCAN with spin, so the crystal was relaxed again in PBEsol+U, with a U of 3.9 eV on Mn. Its cell is then 0.2% smaller, and its gap on the k-mesh is 1.35 eV. In our tests on other crystals, without a U, PBEsol's electronic permittivity was typically 10% above measurement, and more at narrow gaps.", "Electronic permittivity ε∞, with the ions held: 6.34 along a, 5.69 along b and 6.73 along c, with a mean of 6.26. Well below the gap and above the vibrations, the mean gives a refractive index of 2.501, and the birefringence is 0.209.", "Born charges in e, as means over directions: Tb +3.86 (principal values +3.61, +3.70 and +4.27), Mn +3.25 (principal values +2.64, +3.42 and +3.70), O1 −2.34 (principal values −3.20, −2.08 and −1.74), O2 −2.39 (principal values −3.00, −2.19 and −1.97).", "Static permittivity, with the ions free and the cell held: 16.1 along a, 17.1 along b and 21.2 along c, with a mean of 18.1. Of the 11.9 that the ions add to the mean, 1.90 comes from the vibration at 179 cm⁻¹ (kinetic energy 36% Tb, 33% Mn and 31% O), 1.67 from that at 256 cm⁻¹ (48% Mn and 47% O) and 1.56 from that at 164 cm⁻¹ (39% Mn, 35% Tb and 26% O). The polar vibrations' mean frequency, weighted by what each adds and taken over inverse squares, is 237 cm⁻¹.", "Optical vibrations at Γ, without the longitudinal shift, run from 85 to 627 cm⁻¹, and number 57. The lowest one's kinetic energy is 84% Tb and 12% Mn, and the highest one's 98% O. With the field that a long polar wave brings, the highest frequency in any direction is 697 cm⁻¹, and that vibration's kinetic energy is 78% O and 20% Mn."]}, "run_times": {"this_calculation": ["Our DFT code, PBEsol+U single point, 4 runs (20 atoms, spin-polarised): from 10 s (24 k-points, light settings) to 24 s (54 k-points) on 4 vCPUs (AMD EPYC), summing to 69 s.", "Our DFT code, PBEsol+U single point (20 atoms, 160 k-points, spin-polarised): 21 s on 16 vCPUs (Intel Xeon).", "Our DFT code, PBEsol+U search for the lowest filling of the orbitals, 2 runs (20 atoms, 18 k-points, spin-polarised, light settings): 8 to 18 s each on 4 vCPUs (AMD EPYC).", "Our DFT code, PBEsol+U relaxation (20 atoms, 54 k-points, spin-polarised, 7 steps): 2.5 min on 16 vCPUs (Intel Xeon).", "Our DFT code, PBEsol+U single point with band energies, 3 runs (20 atoms, 160 k-points, spin-polarised): from 14 s (bands at 23 k-points) to 18 s (bands at 97 k-points) on 16 vCPUs (AMD EPYC), summing to 46 s.", "Our DFT code, PBEsol+U DFPT Γ-point phonons, permittivity and Born charges with their ground state (20 atoms, 72 k-points, 288-point k-mesh for the field's response in a reduced basis, spin-polarised): 16 min on 16 vCPUs (AMD EPYC).", "Together these used 5.3 vCPU-hours."]}}